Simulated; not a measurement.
{"formula": "Sr2CuGa", "space_group": "P2_1/m", "property": "relaxed structure and formation energy", "method": {"name": "r²SCAN", "program": "dft", "known_error": "On alloys and other crystals with few anions or none in our tests, it missed measured formation enthalpies by 0.05 eV per atom and volumes by 1.5% on average. Its competing phases and elements may have used any of our builds. Put on one zero, their energies agreed within 0.13 meV per atom in nine of ten, but about one magnetic run in fifty ended in another state."}, "notes": ["The hull is built from a list of measured and predicted phases of these elements, in the same method. Most of those were relaxed by a learned potential and then loosely by DFT, which in a few left the potential's cell as it was.", "In our tests the cohesive energies of 22 transition metals missed by 0.4 eV per atom on average, and a compound carries its elements' errors in proportion.", "The states at the Fermi level are averaged over about 0.1 eV.", "A label such as Sr1 counts that element's sites, in the structure's order.", "The formation energy is relative to fcc Sr (ferromagnetic in r²SCAN, unlike the real metal; the moments lower that metal by about 8 meV per Sr atom), fcc Cu and α-Ga."], "caution": "Some of these results are doubtful; see the notes after them.", "structure": {"cell": {"a": 5.871, "b": 4.558, "c": 9.031, "beta": 101.34}, "sites": [["Sr", "2e", 0.2206, 0.25, 0.4331], ["Sr", "2e", 0.7178, 0.25, 0.9207], ["Cu", "2e", 0.188, 0.25, 0.7715], ["Ga", "2e", 0.6854, 0.25, 0.269]], "relaxed_in": "r²SCAN", "before_relaxation": {"source": "a guess, made by putting other elements into a known structure and scaling its cell", "space_group": "P2_1/m", "cell": {"a": 6.107, "b": 4.594, "c": 8.995, "beta": 106.35}, "sites": [["Sr", "2e", 0.2123, 0.25, 0.4279], ["Sr", "2e", 0.7172, 0.25, 0.9288], ["Cu", "2e", 0.1718, 0.25, 0.7776], ["Ga", "2e", 0.659, 0.25, 0.279]]}}, "values": {"formation_energy_eV_per_atom": -0.255, "energy_above_hull_meV_per_atom": 37, "cohesive_energy_eV_per_atom": 2.84, "band_gap_eV": 0.0, "states_at_fermi_level_per_eV_per_atom": 0.5, "unenhanced_sommerfeld_coefficient_mJ_per_K2_per_mol_of_atoms": 1.18, "density_g_per_cm3": 4.32, "volume_Å3_per_atom": 29.61, "magnetic_order": "none", "dimensions_of_bonding": 3, "is_polar": false, "nearest_neighbours_Å": {"Cu–Ga": 2.45, "Sr–Cu": 3.1}, "neighbours": {"Sr1": "3 Cu (1 at 3.10 and 2 at 3.55 Å), 4 Ga (1 at 3.20, 1 at 3.35 and 2 at 3.49 Å) and 6 Sr (2 at 3.82, 2 at 3.98 and 2 at 4.00 Å)", "Sr2": "4 Cu (1 at 3.14, 1 at 3.30 and 2 at 3.55 Å), 3 Ga (1 at 3.19 and 2 at 3.48 Å) and 6 Sr (2 at 3.90, 2 at 4.00 and 2 at 4.04 Å)", "Cu": "2 Ga at 2.45 Å (137° apart) and 7 Sr at 3.10 to 3.55 Å", "Ga": "2 Cu at 2.45 Å (137° apart) and 7 Sr at 3.19 to 3.49 Å"}, "lowest_mixture_of_other_formulas": [{"formula": "Sr8Ga7", "space_group": "P2_13", "share_of_atoms": 0.5, "formation_energy_eV_per_atom": -0.481, "structure_is_from": "the Materials Project"}, {"formula": "SrCu", "space_group": "P6_3/mmc", "share_of_atoms": 0.433, "formation_energy_eV_per_atom": -0.076, "structure_is_from": "the Materials Project"}, {"formula": "SrCu2Ga", "space_group": "R-3m", "share_of_atoms": 0.067, "formation_energy_eV_per_atom": -0.279, "structure_is_from": "the Materials Project"}], "energy_above_that_mixture_meV_per_atom": 37}, "notes_on_the_results": {"notes": ["DFT reaches this structure both by itself and after a learned potential has taken the relaxation's first steps. No distortion of lower symmetry was looked for, except any that an order of spins or orbitals brings, so the crystal may be unstable against one.", "Another structure of this formula, one from Alexandria in space group R3m, lies 19 meV per atom below the crystal. That structure has a formation energy of −0.274 eV per atom and 33.6 Å³ per atom, and is listed with 4 atoms in its primitive cell. On its own mesh of k-points, that structure's gap is zero in r²SCAN.", "No lower state came from starting with parallel or opposed spins."]}, "run_times": {"relaxation_and_ground_state": ["The learned potential PET-MAD, first guess at the structure, which DFT may not use (8 atoms): 16 s on 4 vCPUs (Intel Xeon).", "r²SCAN single point, 9 runs (8 atoms): from 17 s (144 k-points, light settings) to 58 s (144 k-points, spin-polarised, light settings) on 4 vCPUs (Intel Xeon), summing to 5.8 min.", "r²SCAN single point, 3 runs: from 9 s to 24 s (both of those: 16 atoms, 72 k-points, spin-polarised, light settings) on 16 vCPUs, summing to 52 s.", "r²SCAN relaxation, 2 runs (8 atoms): 16 s (72 k-points, 6 steps) and 17 s (168 k-points, 5 steps) on 16 vCPUs (Intel Xeon).", "r²SCAN single point with band energies (8 atoms, 210 k-points, bands at 272 k-points): 8 s on 16 vCPUs (AMD EPYC).", "Together these used 49 vCPU-minutes."]}}